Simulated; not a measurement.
{"what": "The passage of one Ni atom through graphene with a divacancy whose 4 rim atoms are replaced by N and O in turn.", "series": ["Metals through graphene with a divacancy whose 4 rim atoms are replaced by N and O in turn (the metal changes)", "Ni through openings in graphene (the opening changes)"], "method": "Plane-wave PAW DFT in our DFT code, with a smooth cutoff about 540 eV, Gaussian smearing of 0.05 eV, a dipole correction and a search for lower electronic states at each minimum and top. Structures, and every value that names no other method, are from r²SCAN+rVV10 on a shifted 2×2 k-mesh, at its own lattice constant. The values of HSE06+rVV10, rev-vdW-DF2, RPBE are single points at those structures, and not their own minima or saddles. HSE06's rVV10 has our DFT code's own fitted damping. RPBE has no dispersion. Each value under energies includes the change that r²SCAN+rVV10 gave on a shifted 4×4 k-mesh. The periodic cell is neutral, with one guest, and the sheet free-standing, with no substrate, metal film or field. Energies are static, with no zero-point or thermal terms, and with collinear spin and no spin–orbit coupling.", "search": "The learned potential PET-MAD-S 1.6 proposed the structures: it dropped the atom on up to ten spots of each face (or of one, where they're alike) and put it at 16 random places in the sheet, all within 2.5 Å of the defect's middle. The minima and tops given here were then relaxed in r²SCAN+rVV10, with every atom free and the cell fixed, the tops by a climbing elastic band. The atom was also dropped into the widest channel in r²SCAN+rVV10 itself. The path is the lowest over all those hops, which may be joined through copies by symmetry. Hops that looked far lower than the highest weren't climbed. No path was tried on which the atom stays behind in place of one of the sheet's, so a lower route may exist.", "lab_check": "The barriers are unchecked, as we found no measured one for a metal's passage through a known opening. Against related measurements, mostly on supported sheets or bulk crystals, r²SCAN+rVV10 missed two of our marks. Taking a top under the free atom's energy plus 0.3 eV as passable, it gave 4 of 5 reported outcomes (3 of them inferred with DFT's help), but not the only one that was blocked, Au at bilayer silica. For K on graphene it gave a binding 46% (0.46 eV) stronger, and a height just over 7% lower, than those on graphite, against marks of 25% and 7%. It met our marks on 6 bond lengths in graphene's holes (1.2% off on average; 4 are EXAFS fits of N-doped carbon powders) and on adatoms' sites and magnetism (5 of 6 right, but not Co's site).", "known_errors": "The search can miss a lower path or minimum. A second one, with other random starts and twice the effort, moved 5 of 58 random cases' barriers by over 0.1 eV: one down by 0.4 eV (53%), and four up by 8 to 14%. Another learned potential led DFT to a barrier over 0.1 eV lower in 2 of 27 (by 4 to 5%), and to such a deeper minimum in 1 of 28 (by 7% of its binding). Cells about twice as large moved 10 barriers by 0.05 eV on average (1.5% of their mean, but 45% of the smallest), and their binding energies by up to 7%, though the cases that depend most on the k-mesh weren't among them. In 4 cases VASP, on the same structures, differed by up to 0.02 eV in the barrier (at most 8%) and up to 0.13 eV in the binding energy (29% of that one).", "definitions": "A minimum counts if the guest has pulled none of the sheet's atoms from its place and lies within 3.3 Å of the defect's axis, or else only where no other was found. A landing is the lowest such one that an atom dropped from that side relaxed into, which can lie within the sheet, or at which the proposed paths stopped at over 0.5 Å from the middle on that side, if the way from there has the same top. A barrier is the path's top over that landing, so it leaves out the energy to get away again afterwards. The binding energy is the free atom's and the empty sheet's, less that of the deepest minimum that counts, which needn't lie on the path. A height is over the sheet's middle plane, as that lies about the atom. The solid metal is fcc Ni.", "empty_sheet": {"cell": "C66O2N2", "unstrained_lattice_constant_A": 2.455, "faces_are_alike": true, "widest_straight_channel_radius_to_the_nuclei_A": 1.89, "buckling_A": 0.01, "cell_moment_muB": {"r²SCAN+rVV10": 0.0, "HSE06+rVV10": 0.0, "rev-vdW-DF2": 0.0, "RPBE": 0.0}, "work_function_of_the_upper_face_eV": 4.34, "about": "This is the lowest form that was found from starts near the plain cut. One whose atoms have hopped to other sites could be lower.", "largest_move_as_the_opening_relaxed_A": 0.11}, "free_atom_moment_muB": {"r²SCAN+rVV10": 2.0, "HSE06+rVV10": 2.0, "rev-vdW-DF2": 2.0, "RPBE": 2.0}, "outcome": "From above the atom relaxes as far as it does from below, so no barrier was found on the way in. What holds it back is the depth of its minimum. In r²SCAN+rVV10 the opening holds the atom 3.2 eV more tightly than the perfect sheet does, so getting away costs more than passing.", "energies": {"barrier_from_above_eV": {"r²SCAN+rVV10": 0.0}, "binding_energy_eV": {"r²SCAN+rVV10": 4.38, "HSE06+rVV10": 3.92, "rev-vdW-DF2": 4.09, "RPBE": 3.02}, "deepest_minimum_over_the_solid_metal_eV": {"r²SCAN+rVV10": 0.47}, "deepest_minimum_over_an_adatom_on_the_perfect_sheet_eV": {"r²SCAN+rVV10": -3.19, "HSE06+rVV10": -3.35, "rev-vdW-DF2": -2.58, "RPBE": -2.26}}, "agreement": {"binding_energy": "The 4 functionals span 1.36 eV (31% of r²SCAN+rVV10's value), and agree on the sign."}, "landing_from_above": {"height_A": -0.0, "nearest_neighbours_A": {"N": [1.88, 1.88], "O": [1.97, 1.97]}, "guest_hirshfeld_moment_muB": 0.97, "guest_bader_charge_e": 0.84, "largest_move_of_a_sheet_atom_A": 0.09, "cell_moment_muB": {"r²SCAN+rVV10": 1.0, "HSE06+rVV10": 1.0, "rev-vdW-DF2": 1.0, "RPBE": 1.0}, "about_the_moments": "On the finer k-mesh r²SCAN+rVV10 gives the cell 1.3 μB, so these moments, and the splitting of any levels, come partly from the coarser one.", "work_function_of_the_upper_face_eV": 3.79}, "structures": {"about": "Cartesian positions in Å, from r²SCAN+rVV10, of the guest and of 24 of the sheet's atoms about its way.", "cell": [[14.728, 0.0, 0.0], [-7.364, 12.755, 0.0], [0.0, 0.0, 14.0]], "empty": ["C -1.78 2.49 0.00", "O -0.57 1.84 0.00", "C -1.82 3.90 0.00", "C 1.82 -3.90 0.00", "O 0.57 -1.84 0.00", "C 1.78 -2.49 0.00", "N 1.84 0.41 0.00", "C 2.99 -0.27 0.00", "C 0.62 2.51 0.00", "C 1.84 1.75 0.00", "C 0.63 3.90 0.00", "C 2.97 -1.73 0.00", "C 4.28 0.38 0.00", "C 3.06 2.50 0.00", "C 4.29 1.79 0.00", "C -4.28 -0.38 0.00", "C -4.29 -1.79 0.00", "C -3.06 -2.50 0.00", "C -2.99 0.27 0.00", "N -1.84 -0.41 0.00", "C -2.97 1.73 0.00", "C -0.63 -3.90 0.00", "C -1.84 -1.75 0.00", "C -0.62 -2.51 0.00"], "landing_from_above": ["Ni 0.00 0.00 -0.01", "C -1.79 2.51 -0.02", "O -0.55 1.89 -0.04", "C -1.81 3.91 -0.03", "C 1.81 -3.91 0.02", "O 0.55 -1.89 0.03", "C 1.79 -2.51 0.01", "N 1.82 0.45 -0.03", "C 2.98 -0.28 -0.02", "C 0.66 2.57 -0.04", "C 1.86 1.82 -0.03", "C 0.64 3.95 -0.03", "C 2.96 -1.73 0.00", "C 4.26 0.38 -0.02", "C 3.08 2.52 -0.03", "C 4.30 1.79 -0.02", "C -4.26 -0.38 0.01", "C -4.30 -1.79 0.02", "C -3.08 -2.52 0.03", "C -2.98 0.28 0.01", "N -1.82 -0.45 0.01", "C -2.96 1.73 -0.01", "C -0.64 -3.95 0.04", "C -1.86 -1.82 0.03", "C -0.66 -2.57 0.04"]}, "run_times": ["relaxation with r²SCAN+rVV10 in our DFT code (2 atoms): 4 s on 8 vCPUs (AMD EPYC).", "starting structures, relaxed by the learned potential PET-MAD-S 1.6 (70 atoms): 54 s on 4 vCPUs (AMD EPYC).", "r²SCAN+rVV10 relaxations in our DFT code, with searches for lower electronic states, 8 runs (70 to 71 atoms): 126 to 380 s each on 16 vCPUs (AMD EPYC, Intel Xeon).", "a search for resting places and paths, by the learned potential PET-MAD-S 1.6 (71 atoms): 211 s on 8 vCPUs (AMD EPYC).", "single points in our DFT code, with searches for lower electronic states, by r²SCAN+rVV10, rev-vdW-DF2, RPBE, 3 runs (1 to 71 atoms): 159 to 357 s each on 16 vCPUs (AMD EPYC).", "HSE06+rVV10 single point in our DFT code, started from r²SCAN+rVV10's, with searches for lower electronic states, 3 runs (1 to 71 atoms): 26 to 43 s each on one H200.", "r²SCAN+rVV10 relaxation of the solid metal in our DFT code (1 atoms): 16 s on 8 vCPUs (AMD EPYC)."]}